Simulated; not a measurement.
{"formula": "KCd2P3O10", "space_group": "P2_1/m", "property": "Bader charges", "method": {"name": "r²SCAN, with Bader's analysis of the density", "program": "our DFT code", "known_error": "In our tests on over 100 crystals, our DFT code's and VASP's mean charges of an element differed by 0.01 e in the median, and by about 0.3 e at most, in perchlorates, where our DFT code's match a calculation with all the electrons."}, "notes": ["Sites are numbered by element in the order of the structure's list, and are given only where an element's atoms differ by 0.05 e or more.", "A Bader charge is not an oxidation state: in a salt it's usually smaller, and in an alloy it also counts how the atoms share the space.", "Our own script averages the atoms' charges, and gives any maximum of the density on a bond between two like atoms of a non-metal or metalloid to those atoms.", "The remaining notes are on the crystal's structure and ground state.", "The gap in r²SCAN is typically 20 to 30% too narrow, by our tests."], "structure": {"cell": {"a": 5.366, "b": 12.057, "c": 6.762, "beta": 106.84}, "sites": [["K", "2e", 0.2476, 0.25, 0.0184], ["Cd", "4f", 0.3461, 0.5967, 0.31], ["P", "2e", 0.0717, 0.25, 0.4949], ["P", "4f", 0.2065, 0.565, 0.7832], ["O", "2e", 0.3535, 0.25, 0.6209], ["O", "2e", 0.8718, 0.25, 0.6112], ["O", "4f", 0.0348, 0.1458, 0.3471], ["O", "4f", 0.0744, 0.0429, 0.7997], ["O", "4f", 0.3278, 0.6257, 0.9828], ["O", "4f", 0.3964, 0.5572, 0.6519]], "relaxed_in": "r²SCAN", "starting_structure": "a calculated one from the Open Quantum Materials Database"}, "values": {"mean_charges_e": {"K": 0.9, "Cd": 1.46, "P": 3.87, "O": -1.54}, "charges_of_unlike_sites_e": {"O1": -1.52, "O2": -1.52, "O3": -1.61, "O4": -1.54, "O5": -1.53, "O6": -1.51}, "mean_basin_volumes_Å3": {"K": 19.6, "Cd": 14.4, "P": 2.9, "O": 15.2}}, "ground_state": {"method": "r²SCAN", "program": "our DFT code", "energy_above_hull_meV_per_atom": 0, "magnetic_order": "none"}, "run_times": {"this_property": ["Our DFT code, r²SCAN single point with Bader charges (32 atoms, 105 k-points): 27 s on 16 vCPUs (Intel Xeon)."]}}